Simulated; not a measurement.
{"formula": "CaCu(SeO3)2", "space_group": "C2/c", "property": "altermagnetism and spin splitting", "method": {"name": "r²SCAN+U (U = 3 eV on Cu)", "program": "dft", "known_error": "Its classing of a given order agreed with a second analysis for all 137 antiferromagnets in our tests, so it is as sure as the calculated order and structure."}, "notes": ["These values belong to the calculated collinear order, which may well not be the real one, and another order would have others.", "In the calculated order, spins are opposed in half of the Cu–Cu pairs at 4.67 Å and in all at 5.13 Å. The real crystal's pattern can be another.", "The remaining notes are on the crystal's structure and ground state.", "In our tests on ten oxides and oxychlorides of divalent Cu, the gap in r²SCAN with a U missed measured ones by 0.4 eV on average, and was from 1.0 too narrow to 0.4 too wide.", "r²SCAN+U can choose the wrong magnetic order, or give one to a crystal that really has none."], "values": {"is_altermagnet": false, "largest_spin_moment_within_a_sphere_μB": 0.68, "best_other_order_less_best_altermagnet_meV_per_magnetic_atom": -3.8}, "structure": {"cell": {"a": 7.795, "b": 5.13, "c": 14.197, "beta": 89.73}, "sites": [["Ca", "4e", 0, 0.0666, 0.25], ["Cu", "4a", 0, 0, 0], ["Se", "8f", 0.1477, 0.4992, 0.098], ["O", "8f", 0.0476, 0.2044, 0.6117], ["O", "8f", 0.0271, 0.2926, 0.4132], ["O", "8f", 0.2037, 0.4285, 0.208]], "relaxed_in": "r²SCAN+U (U = 3 eV on Cu)", "starting_structure": "a calculated one from the Open Quantum Materials Database"}, "ground_state": {"method": "r²SCAN+U", "program": "dft", "energy_above_hull_meV_per_atom": 4, "magnetic_order": "antiferromagnetic"}, "notes_on_the_results": {"notes": ["It isn't an altermagnet, since a translation takes one spin's atoms to the other's, which makes the two spins' bands the same at every k-point. Of the orders that were searched, the best altermagnet lies 3.8 meV per Cu higher. That compares the best order of each sort on the structure and k-points of the search's rougher runs, and so leaves out what each gains by relaxing."]}}